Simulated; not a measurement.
{"material": "amorphous SiO₂/largely crystalline HfO₂ with an oxide layer of 75% Ti and 25% In", "family": "dipole layers between amorphous silica and largely crystalline hafnia", "design": {"dopant": "In", "codopant": "Ti", "share": 75}, "added_cations_1e14_per_cm2": {"In": 1.81, "Ti": 5.44}, "method": "Learned potentials made this structure. NEP89 quenched the two films, and PET-MAD relaxed them, and then, with every mass set to 25 u, melted the middle of the stack at 5000 K, held it at 3200 K for 4.5 ps, cooled it to 1400 K in 9 ps and then to 100 K, and relaxed it. r²SCAN at 500 eV (PAW, Γ point, dipole correction) then relaxed it for up to 12 steps, towards 0.12 eV/Å. Atoms tagged 0 stayed where the potentials put them, and those tagged 2 moved as one body. The undoped stacks' and crystalline oxides' values were calculated beforehand in the DFT code, with the same PAW files. A threshold shift is the vacuum step of a blank, which is the same stack with a layer of HfO₂, less this stack's.", "check_against_measurements": "This method missed its check: for six elements, differences between mean shifts were 0.32 V off, where 0.25 was allowed and predicting no change gives 0.44. That supports a large change's direction, and not its size. The other quantities are unchecked. No measured shift was compared for In. Measured with Ti alone, in other stacks: about +0.25 V for 1 nm of its oxide (Maeng et al., Applied Physics Letters 96, 082905, 2010).", "limits": "There is no silicon channel, gate metal or fixed charge, and the layer was put at the interface by hand. The potentials have no explicit long-range electrostatics. PET-MAD's energies favour large dipoles more than r²SCAN's do, so it probably exaggerates differences between layers. The slab's free faces can set its gap. The melt's height is fixed by an assumed volume for each oxide, which the added thickness mostly repeats.", "note": "This is one small glass. Its step scatters from glass to glass by 0.6 to 1.2 V, depending on the layer, so only the mean of many is a prediction. A state's shares are as the DFT code divides it among the atoms, and another division would give other shares.", "zero_of_the_shifts": "The blank only adds HfO₂ to HfO₂, which should shift nothing, yet its vacuum step lies 0.26 ± 0.05 V from that of the stack with no layer, for an unknown cause. So the zero of these shifts is unsure by about that much, and those from the blank were mostly more negative than the measured ones. This layer's mean shift is negative from the blank and positive from the stack with no layer, so the calculation doesn't show which way it moves a threshold.", "threshold_shift_of_all_cells_V": {"mean": -0.133, "standard_error": 0.06, "cells": 127, "mean_from_the_stack_with_no_layer": 0.128}, "r2SCAN": {"vacuum_step_hafnia_less_silica_eV": -1.211, "slab_gap_eV": 3.292, "highest_filled_state_shares": {"O": 0.94, "Si": 0.0, "Hf": 0.05, "Ti": 0.0, "In": 0.0}, "lowest_empty_state_shares": {"O": 0.32, "Si": 0.01, "Hf": 0.05, "Ti": 0.42, "In": 0.21}, "threshold_shift_V": -0.177, "largest_force_left_eV_per_angstrom": 0.35, "dopants": {"In": {"effective_coordination_number": 4.72, "oxygen_bond_angstrom": 2.14, "share_of_its_oxygens_on_Si": 0.1, "share_of_its_oxygens_on_Hf": 0.9}, "Ti": {"effective_coordination_number": 4.35, "oxygen_bond_angstrom": 1.87, "share_of_its_oxygens_on_Si": 0.43, "share_of_its_oxygens_on_Hf": 0.43}}, "Si_O_Si_bridges": 41, "oxygens_on_one_Si": 14, "O_O_bonds": 0}, "structure_from_the_learned_potentials": {"cell_angstrom": [10.5, 10.5, 29.0], "elements": "O O O Si O O Si Si O O O O O O Si O O Si Si O O O Si O O Si Si Si Si O O O Si Si O O O O O O O O O Si O Si O O O O O O Si Si Si O Si O Si O Si O O Si O Si Si O O O O O O O Hf O O O Hf O O O Hf O O O O Hf Hf Hf O Hf Hf Hf O Hf Hf O Hf O Hf Hf O O O Hf Hf O O O O O Hf O O O Hf O O O Hf Hf O Hf O Hf Hf O O O O O O O O O Hf O O O O O O O O Ti O Ti In O O O O O In O O O O Ti O O O Ti O Ti Ti", "tags": "00101011101100111000011000001111010101111000110011001100011111110000110021212221121112122211212111211121221221111212221222212111111222112222121211111111111111111111111", "positions_angstrom": [[1.993, 1.491, 8.862], [4.124, 2.274, 7.465], [8.282, 0.58, 10.462], [9.264, 4.665, 5.941], [8.662, 8.649, 9.766], [5.684, 2.677, 5.434], [4.674, 9.666, 9.519], [3.892, 3.934, 11.168], [6.704, 1.03, 12.508], [8.797, 4.752, 7.495], [10.184, 0.73, 16.379], [1.12, 5.701, 9.554], [2.145, 7.383, 7.925], [10.11, 0.345, 8.617], [6.565, 5.244, 10.715], [0.896, 2.032, 13.951], [3.534, 3.536, 9.664], [0.971, 0.713, 7.855], [4.201, 2.12, 5.859], [4.209, 0.537, 5.497], [8.827, 8.846, 5.95], [3.972, 3.303, 14.854], [8.744, 10.18, 9.189], [0.707, 1.694, 6.572], [6.186, 9.282, 5.93], [2.077, 8.446, 6.692], [9.853, 7.606, 6.26], [4.667, 9.713, 6.318], [8.013, 0.175, 12.042], [7.606, 9.087, 12.048], [7.594, 4.411, 11.67], [6.684, 4.675, 9.183], [0.854, 7.152, 8.89], [9.094, 3.93, 11.258], [7.365, 2.613, 7.564], [4.995, 5.129, 11.087], [4.688, 10.034, 7.906], [3.417, 8.757, 10.101], [1.968, 6.84, 11.788], [0.888, 8.286, 10.073], [6.018, 8.841, 9.853], [10.065, 7.369, 7.887], [2.804, 2.816, 5.286], [7.881, 3.848, 8.482], [4.673, 0.546, 10.376], [4.949, 4.592, 14.909], [1.689, 9.894, 7.297], [1.978, 3.761, 7.563], [10.232, 5.111, 11.573], [7.109, 6.745, 10.837], [3.549, 8.567, 6.017], [7.71, 10.076, 7.954], [9.232, 9.951, 16.389], [1.239, 5.458, 11.139], [2.926, 2.761, 8.432], [8.186, 3.61, 5.268], [1.425, 3.113, 6.178], [6.265, 1.546, 15.914], [9.843, 1.906, 13.503], [9.308, 0.436, 12.982], [7.325, 8.314, 10.643], [9.652, 2.727, 12.109], [4.442, 2.72, 12.02], [2.158, 8.45, 11.093], [9.304, 6.249, 5.524], [7.235, 2.443, 5.942], [7.643, 9.903, 6.343], [7.726, 0.898, 5.652], [8.947, 3.498, 9.688], [2.416, 4.483, 11.752], [0.268, 4.088, 5.607], [0.856, 7.983, 5.709], [8.216, 4.838, 23.68], [9.257, 8.503, 20.156], [1.672, 3.085, 23.304], [8.988, 2.848, 17.898], [8.214, 1.339, 23.676], [0.2, 10.087, 21.918], [9.586, 8.336, 22.205], [6.587, 4.67, 19.961], [8.862, 2.509, 14.618], [0.198, 3.088, 21.917], [2.641, 6.305, 16.484], [9.393, 1.31, 20.008], [6.733, 8.587, 19.73], [2.923, 10.093, 21.721], [1.371, 8.068, 19.843], [1.672, 10.086, 23.306], [1.672, 6.585, 23.3], [6.923, 6.586, 23.308], [5.812, 6.559, 18.538], [2.404, 3.381, 19.543], [4.338, 8.338, 22.202], [2.389, 9.893, 19.67], [2.966, 8.338, 23.672], [7.744, 2.98, 19.564], [5.17, 8.552, 18.302], [6.554, 3.417, 17.806], [6.919, 3.086, 23.304], [2.678, 1.375, 16.241], [7.434, 6.536, 19.798], [10.158, 4.806, 18.223], [0.524, 1.337, 23.732], [8.809, 9.954, 18.052], [2.967, 4.836, 23.67], [9.586, 1.336, 22.205], [0.072, 1.373, 18.296], [5.775, 8.34, 23.732], [5.448, 3.085, 21.914], [6.851, 1.161, 19.856], [8.81, 6.697, 18.365], [1.224, 5.049, 19.878], [5.083, 4.645, 18.382], [2.925, 6.588, 21.716], [3.875, 10.257, 18.508], [5.451, 6.588, 21.918], [4.334, 1.336, 22.204], [0.525, 4.839, 23.73], [8.072, 10.026, 15.286], [8.174, 10.087, 21.721], [6.922, 10.086, 23.304], [9.584, 4.837, 22.205], [8.217, 8.336, 23.678], [7.694, 3.137, 16.045], [0.526, 8.334, 23.731], [2.646, 6.531, 19.584], [10.327, 8.233, 18.489], [6.165, 10.271, 17.707], [4.115, 2.774, 18.643], [1.781, 1.403, 19.705], [2.973, 5.046, 18.033], [8.173, 6.586, 21.722], [0.201, 6.586, 21.91], [5.774, 4.836, 23.729], [9.124, 4.675, 19.944], [3.999, 8.25, 20.112], [4.337, 4.836, 22.2], [5.772, 1.336, 23.731], [2.92, 3.082, 21.717], [2.965, 1.338, 23.68], [3.964, 4.91, 20.163], [8.17, 3.09, 21.72], [0.855, 6.48, 17.612], [5.453, 10.088, 21.912], [6.488, 8.119, 16.469], [7.823, 10.148, 19.716], [9.75, 8.385, 16.372], [2.608, 2.076, 14.657], [4.542, 1.317, 17.239], [4.878, 9.494, 12.667], [3.017, 7.652, 14.652], [4.489, 5.545, 13.655], [0.96, 3.215, 18.048], [3.484, 0.848, 13.561], [8.062, 6.871, 16.362], [3.354, 7.65, 17.744], [4.594, 5.409, 16.29], [4.611, 9.789, 15.41], [1.933, 5.338, 14.758], [6.349, 10.088, 15.899], [8.861, 4.988, 16.451], [2.181, 9.25, 12.454], [0.893, 9.958, 18.306], [2.826, 6.223, 13.55], [6.527, 4.335, 14.957], [4.926, 0.918, 12.149], [3.61, 9.464, 13.832]]}, "structure_after_r2SCAN": {"cell_angstrom": [10.5, 10.5, 29.0], "elements": "O O O Si O O Si Si O O O O O O Si O O Si Si O O O Si O O Si Si Si Si O O O Si Si O O O O O O O O O Si O Si O O O O O O Si Si Si O Si O Si O Si O O Si O Si Si O O O O O O O Hf O O O Hf O O O Hf O O O O Hf Hf Hf O Hf Hf Hf O Hf Hf O Hf O Hf Hf O O O Hf Hf O O O O O Hf O O O Hf O O O Hf Hf O Hf O Hf Hf O O O O O O O O O Hf O O O O O O O O Ti O Ti In O O O O O In O O O O Ti O O O Ti O Ti Ti", "tags": "00101011101100111000011000001111010101111000110011001100011111110000110021212221121112122211212111211121221221111212221222212111111222112222121211111111111111111111111", "positions_angstrom": [[1.993, 1.491, 8.862], [4.124, 2.274, 7.465], [8.294, 0.568, 10.494], [9.264, 4.665, 5.941], [8.652, 8.652, 9.787], [5.684, 2.677, 5.434], [4.66, 9.649, 9.511], [3.86, 3.906, 11.138], [6.602, 1.076, 12.428], [8.797, 4.752, 7.495], [9.609, 0.836, 16.251], [1.027, 5.662, 9.472], [2.145, 7.383, 7.925], [10.11, 0.345, 8.617], [6.51, 5.256, 10.713], [0.541, 2.218, 14.148], [3.662, 3.517, 9.6], [0.971, 0.713, 7.855], [4.201, 2.12, 5.859], [4.209, 0.537, 5.497], [8.827, 8.846, 5.95], [3.506, 3.754, 14.401], [8.74, 10.185, 9.201], [0.707, 1.694, 6.572], [6.186, 9.282, 5.93], [2.077, 8.446, 6.692], [9.853, 7.606, 6.26], [4.667, 9.713, 6.318], [7.924, 0.198, 12.068], [7.526, 9.107, 12.056], [7.545, 4.448, 11.67], [6.683, 4.695, 9.181], [0.854, 7.152, 8.89], [9.022, 3.918, 11.258], [7.365, 2.613, 7.564], [4.953, 5.118, 11.144], [4.688, 10.034, 7.906], [3.44, 8.68, 10.087], [1.981, 6.701, 11.581], [0.88, 8.304, 10.051], [6.018, 8.864, 9.833], [10.065, 7.369, 7.887], [2.804, 2.816, 5.286], [7.881, 3.848, 8.482], [4.556, 0.457, 10.47], [4.412, 5.028, 14.797], [1.689, 9.894, 7.297], [1.978, 3.761, 7.563], [10.198, 5.058, 11.53], [7.034, 6.766, 10.844], [3.549, 8.567, 6.017], [7.71, 10.076, 7.954], [8.662, 10.05, 16.266], [1.201, 5.321, 11.036], [2.926, 2.761, 8.432], [8.186, 3.61, 5.268], [1.425, 3.113, 6.178], [5.812, 1.668, 15.732], [9.523, 2.021, 13.634], [9.118, 0.492, 13.136], [7.302, 8.324, 10.646], [9.472, 2.712, 12.159], [4.417, 2.713, 12.015], [2.182, 8.308, 11.023], [9.304, 6.249, 5.524], [7.235, 2.443, 5.942], [7.643, 9.903, 6.343], [7.726, 0.898, 5.652], [8.909, 3.46, 9.695], [2.3, 4.266, 11.559], [0.268, 4.088, 5.607], [0.856, 7.983, 5.709], [7.333, 4.984, 23.58], [8.349, 8.523, 20.036], [0.789, 3.231, 23.204], [8.185, 2.952, 17.776], [7.33, 1.484, 23.576], [-0.683, 10.232, 21.819], [8.704, 8.481, 22.105], [5.879, 4.906, 19.759], [8.405, 2.696, 14.584], [-0.685, 3.233, 21.817], [1.899, 6.485, 16.417], [8.531, 1.394, 19.897], [5.884, 8.848, 19.608], [2.04, 10.239, 21.621], [0.566, 8.232, 19.812], [0.789, 10.232, 23.206], [0.79, 6.73, 23.2], [6.04, 6.731, 23.208], [4.982, 6.793, 18.469], [1.629, 3.512, 19.455], [3.455, 8.484, 22.103], [1.689, 10.025, 19.532], [2.084, 8.484, 23.572], [6.96, 3.202, 19.468], [4.4, 8.76, 18.102], [5.685, 3.472, 17.629], [6.036, 3.231, 23.205], [2.566, 1.898, 16.198], [6.646, 6.898, 19.676], [9.456, 4.927, 18.179], [-0.36, 1.483, 23.632], [8.173, 10.145, 17.921], [2.084, 4.981, 23.571], [8.703, 1.482, 22.105], [-0.7, 1.454, 18.224], [4.892, 8.485, 23.633], [4.565, 3.231, 21.815], [5.983, 1.412, 19.755], [8.037, 6.793, 18.259], [0.456, 5.181, 19.78], [4.325, 4.854, 18.301], [2.042, 6.733, 21.617], [3.263, 10.504, 18.481], [4.568, 6.733, 21.818], [3.451, 1.481, 22.105], [-0.358, 4.984, 23.63], [7.501, 10.083, 15.157], [7.291, 10.232, 21.622], [6.038, 10.232, 23.205], [8.701, 4.982, 22.105], [7.334, 8.482, 23.578], [7.122, 3.336, 15.922], [-0.358, 8.479, 23.631], [1.848, 6.696, 19.492], [9.572, 8.351, 18.448], [5.674, 10.494, 17.705], [3.446, 2.964, 18.836], [0.994, 1.514, 19.596], [2.218, 5.16, 17.923], [7.29, 6.732, 21.622], [-0.682, 6.731, 21.811], [4.891, 4.982, 23.63], [8.423, 4.697, 19.869], [3.189, 8.427, 20.002], [3.454, 4.982, 22.101], [4.889, 1.481, 23.631], [2.037, 3.227, 21.618], [2.082, 1.483, 23.58], [3.181, 5.136, 20.071], [7.287, 3.235, 21.621], [0.136, 6.631, 17.601], [4.57, 10.233, 21.812], [5.878, 8.295, 16.438], [6.964, 10.428, 19.521], [9.134, 8.478, 16.306], [2.334, 2.354, 14.565], [4.239, 1.635, 17.462], [4.804, 9.671, 13.128], [2.482, 8.069, 14.919], [4.07, 6.18, 13.682], [0.183, 3.306, 17.962], [3.119, 0.978, 13.524], [7.409, 6.987, 16.21], [2.546, 7.847, 17.695], [3.872, 5.601, 16.235], [3.989, 9.966, 15.76], [1.391, 5.825, 14.508], [5.831, 10.292, 15.859], [8.274, 5.123, 16.36], [2.212, 8.868, 12.527], [0.191, 10.059, 18.198], [2.409, 6.893, 13.552], [5.99, 4.739, 14.962], [4.814, 0.932, 12.212], [3.317, 9.704, 14.07]]}, "run_times": ["melt and quench of 2 cells with the learned potential PET-MAD, 64 runs (167 atoms): 2,274 to 6,223 s each on 4 vCPUs (AMD EPYC, Intel Xeon).", "r²SCAN relaxation, 128 runs (167 atoms): 106 to 886 s each on 16 vCPUs (AMD EPYC, Intel Xeon).", "HSE06 single point, 4 runs (167 atoms): 436 to 831 s each on 16 vCPUs (AMD EPYC, Intel Xeon)."]}